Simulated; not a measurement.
{"title": "SiHF leaving (*Si)SiHF₂, on Si(111), with one H on each top Si atom", "sort": "elimination of a divalent product", "process": "chemical etching, by neutral molecules or atoms in a vacuum, with no ions, light or solvent", "equation": "(*Si)SiHF₂ → *SiF + SiHF(g)", "notation": "A star marks an atom that is bound to the rest of the solid, a dot a dangling bond, and (g) one molecule or atom in the gas.", "surface": "Si(111), with one H on each top Si atom. In place of one H, a further Si atom with H, F and F was bound to the surface.", "series": [{"series": "A surface atom hands back one end group and leaves with two (the surface: Si(111), with one H on each top Si atom; the site: 1; the atom's end groups: HF₂; the atom's bonds to the solid: 1; the added atom: Si)", "what_changes": "the group that moves", "here": "F"}, {"series": "A surface atom hands back one end group and leaves with two (the surface: Si(111), with one H on each top Si atom; the site: 1; the atom's bonds to the solid: 1; the added atom: Si; the group that moves: F)", "what_changes": "the atom's end groups", "here": "HF₂"}, {"series": "A surface atom hands back one end group and leaves with two (the surface: Si(111), with one H on each top Si atom; the site: 1; the atom's end groups: HX₂; the atom's bonds to the solid: 1; the added atom: Si; the group that moves: X)", "what_changes": "the halogen X", "here": "F"}], "method": {"slab": "The slab was cut from the bulk crystal, with 3 bilayers and an H-capped back. The lowest bilayer and its H are held. For this record DFT relaxed all but the 27 held atoms of the slab's 75 (Si₅₅H₁₈F₂), in a periodic cell of 11.53 by 11.53 Å at 120° (1.15 nm²) that is 25 Å high.", "dft": "Plane-wave PAW DFT, with a cutoff of 570 eV (around which the plane waves fade out), a 2×2 mesh of k-points shifted from Γ by 0.5 and 0.5 of a step, Gaussian smearing of 0.01 eV and a dipole correction. Each gas is one molecule in a box, at the same cutoff. Structures were converged on r²SCAN+rVV10's own forces, to 0.03 eV/Å unless a doubt says otherwise, by our optimiser, in which a learned potential only chooses the next point. Each energy is then a single point with a search for lower electronic states, magnetic ones included. The values in HSE06-D3(BJ), rev-vdW-DF2, RPBE and ωB97M-V are such single points on r²SCAN+rVV10's structures, and not those methods' own minima or saddles. RPBE has no dispersion term, so can put a state that dispersion binds, as it does a large adsorbed molecule, far too high.", "search": "Paths were searched with the potential PET-MAD (PET-MAD-S 1.6, learned from r²SCAN without spin), with D3(BJ) added. From 2 choices of reacting atoms it relaxed 112 poses with the bonds half made, tried to climb from 21 of them to saddles, and drove the bonds from 10 other starts, and found 30 paths, repeats included. 2 of the lowest paths were then tried in DFT. The record gives the lowest, preferring those without side reactions. Each saddle has a negative curvature in DFT, and was followed down on both sides. A lower path, or another reaction altogether, may exist. Beside those counts, a second search from 40 new starts, with another learned potential, offered DFT one further path. The path that is given came from it. The lowest product was also sought by a second search, from new starts.", "clusters": "A value “on a cluster” is the slab's in ωB97M-V, plus the named method's less ωB97M-V's on H10F2Si5, which is cut from each structure around the reacting atoms, with H on its 9 cut bonds. A gas is its own cluster. Those runs are the DFT code's, all-electron and scalar-relativistic, with the functionals in x2c-TZVPPall with added diffuse functions, and with no counterpoise correction. CCSD(T) is on restricted Hartree–Fock orbitals, with a frozen core and frozen natural orbitals, in x2c-TZVPPall, and MP2 adds the step to x2c-QZVPPall with diffuse functions, without extrapolating. Whatever the cluster leaves out, such as most of a molecule's binding by dispersion, stays the hybrid's. As a test of the cut, the change from r²SCAN+rVV10 to ωB97M-V in the reaction energy differs by 0.05 eV between cluster and slab, or 2% of that value.", "zero_point_terms": "They are harmonic, from the vibrations of 8 atoms at and around the reacting bonds, with all the others held.", "warnings": "The optimiser's points go through the program's interface for dynamics, which can warn of a trajectory's energy whenever the search jumps to an unrelated structure. A real change of electronic state at a given structure shows against its single point, and is then listed as a doubt."}, "known_errors": ["Against seven measured activation energies of eliminations from silanes, halodisilanes and germanes in the gas, r²SCAN+rVV10 with zero-point terms was off by 0.18 eV on average (8%), and missed our mark on the changes between like reactions (0.28 eV off, or about 100% of their mean size). On those molecules ωB97M-V (7%) and CCSD(T) (5%) met our marks. Taking SiF₂, SiCl₂, GeCl₂ or GeBr₂ out of a whole dimer on a perfect (100) terrace needed about twice the energy that their measured desorption temperatures imply (2.1 eV or 93% more, for an assumed prefactor of 10¹⁴ per second), which missed our mark, so a real face probably loses them by another route.", "In a random 44 steps with a whole barrier, a harder search from another seed moved that by a mean 0.04 eV (3%), and lowered no highest saddle by over 0.05 eV, but in two it found only a barrier 0.3 or 0.5 eV (5 or 48%) higher. Of eight with a partial or stray path, it lowered one by 1.05 eV (75% of those barriers' mean). Of 11 with no barrier, it gave a saddle in one. ", "Energies are electronic ones, extrapolated to no smearing, with no zero-point, thermal or entropy terms and no spin–orbit coupling. They hold for this slab and coverage, and the slab's size wasn't varied for this case."], "doubts": ["Some of these results are doubtful; see the notes after them."], "reacting_bonds": {"mechanism_searched": "The reacting Si atom hands F to the Si atom below it, and leaves.", "site_and_mechanism": "directly", "bonds_to_form": ["Si46–F74"], "bonds_to_break": ["Si72–F74", "Si72–Si46"]}, "outcome": "One saddle was found on the path. After that the new bonds are made, but what leaves had to be dragged off, and fell back when it was let go, so the path's end is no minimum. The path's end lies 0.27 eV above the saddle, so the whole step needs more than its barrier. The step's largest rise is from the surface before the step to the products apart.", "values": [{"quantity": "barrier, for a part of the step", "definition": "The energy of the saddle less that of the surface before the step.", "eV": {"r²SCAN+rVV10": 2.53, "CCSD(T) on a cluster": 2.44, "HSE06-D3(BJ)": 2.51, "rev-vdW-DF2": 2.25, "RPBE": 2.31, "ωB97M-V": 2.24}, "agreement": "The slab's 4 methods with dispersion span 0.29 eV, or 11% of r²SCAN+rVV10's value.", "zero_point_term_to_add_eV": {"r²SCAN+rVV10": -0.07}}, {"quantity": "largest rise", "definition": "Each method's own largest rise from one state to a later one, between the reactants and the products, among the states that it calculated. In r²SCAN+rVV10 it's from the surface before the step to the products apart.", "eV": {"r²SCAN+rVV10": 2.95, "CCSD(T) on a cluster": 2.75, "HSE06-D3(BJ)": 2.98, "rev-vdW-DF2": 2.6, "RPBE": 2.31, "ωB97M-V": 2.62}, "agreement": "The slab's 4 methods with dispersion span 0.38 eV, or 13% of r²SCAN+rVV10's value.", "zero_point_term_to_add_eV": {"r²SCAN+rVV10": -0.13}}, {"quantity": "reaction energy", "definition": "The energy of the products apart less that of the surface before the step. It's negative where the step releases energy. The surface after is the lowest of 2 relaxed forms.", "eV": {"r²SCAN+rVV10": 2.95, "CCSD(T) on a cluster": 2.75, "HSE06-D3(BJ)": 2.98, "rev-vdW-DF2": 2.6, "RPBE": 2.25, "ωB97M-V": 2.62}, "agreement": "The slab's 4 methods with dispersion agree on the sign, and span 0.38 eV, or 13% of r²SCAN+rVV10's value. RPBE, without dispersion, has the same sign as r²SCAN+rVV10.", "zero_point_term_to_add_eV": {"r²SCAN+rVV10": -0.13}}], "notes": ["Where two minima follow each other on the path, the saddle between them wasn't located. They can differ in conformation or in bonding.", "A separate search over sites and conformers found no product of this equation alone that lies more than 0.05 eV below this path's.", "No rate is given, since the barrier or the vibrations that were calculated don't support one."], "states": {"about": "All of these are r²SCAN+rVV10's, unless a key names another method. An atom's number is its place in the cell, and a bonded neighbour is any atom within about 1.3 times the sum of the covalent radii, which at a saddle can be a mere contact. Energies count from the surface before the step, with any arriving gas far away. An imaginary wavenumber is from DFT's curvature along a direction that the optimiser's model gave, so its size is a lower limit. Stiff vibrations are the harmonic ones above 1300 cm⁻¹, of the atoms around the reacting bonds alone. Bader's charges are left out where their basins were doubtful, and on a slab with covalent bonds between like atoms, where their signs can mislead. Löwdin's are on another scale, and are too positive by the electrons that their orbitals miss, as their mean shows. A slab's gap and edges are those of the whole thin slab at its k-points, surface states and underside included, so they aren't the material's own. Those points omit Γ, so they can overstate even the slab's gap, and serve only to compare states. Where a molecule has no bound empty level, its LUMO is a state of its box. The dipole is the whole cell's, and is positive where its positive end is on top.", "in_order": [{"state": "the surface before the step", "is": "a minimum", "energy_eV": 0.0, "lengths_Å": {"Si46–F74": 3.23, "Si72–F74": 1.59, "Si72–Si46": 2.33}, "stiff_vibrations_per_cm": [2229], "bonded_neighbours_Å": {"Si46": "Si72 2.33, Si37 2.35, Si45 2.35, Si43 2.35", "Si72": "H73 1.48, F75 1.59, F74 1.59, Si46 2.33", "F74": "Si72 1.59"}, "loewdin_charges_e": {"Si46": -0.06, "Si72": 1.37, "F74": -0.48, "mean of all atoms": 0.04}, "gap_eV": {"r²SCAN+rVV10": 1.42, "HSE06-D3(BJ)": 1.85}, "band_edges_from_the_vacuum_eV": {"r²SCAN+rVV10": {"highest_filled": -5.29, "lowest_empty": -3.87}, "HSE06-D3(BJ)": {"highest_filled": -5.54, "lowest_empty": -3.7}}, "dipole_e_Å": -0.16}, {"state": "the path's start", "is": "a minimum", "energy_eV": 0.0, "lengths_Å": {"Si46–F74": 3.23, "Si72–F74": 1.59, "Si72–Si46": 2.33}}, {"state": "intermediate 1", "is": "a minimum", "energy_eV": 0.03, "lengths_Å": {"Si46–F74": 3.25, "Si72–F74": 1.59, "Si72–Si46": 2.34}}, {"state": "the saddle", "is": "a saddle", "energy_eV": 2.53, "lengths_Å": {"Si46–F74": 1.69, "Si72–F74": 2.07, "Si72–Si46": 3.34}, "angles_deg": {"Si72–F74–Si46": 125, "Si72–Si46–F74": 30}, "imaginary_wavenumber_per_cm": 35, "stiff_vibrations_per_cm": [1987], "bonded_neighbours_Å": {"Si46": "F74 1.69, Si43 2.33, Si37 2.34, Si45 2.35", "Si72": "H73 1.53, F75 1.62, F74 2.07", "F74": "Si46 1.69, Si72 2.07"}, "loewdin_charges_e": {"Si46": 0.58, "Si72": 0.68, "F74": -0.42, "mean of all atoms": 0.04}, "gap_eV": {"r²SCAN+rVV10": 1.36, "HSE06-D3(BJ)": 1.83}, "dipole_e_Å": -0.33}, {"state": "intermediate 2", "is": "a minimum", "energy_eV": 2.49, "lengths_Å": {"Si46–F74": 1.69, "Si72–F74": 2.08, "Si72–Si46": 3.32}}, {"state": "the path's end", "is": "no minimum, but the point to which the atoms were dragged", "energy_eV": 2.8, "lengths_Å": {"Si46–F74": 1.63, "Si72–F74": 3.38, "Si72–Si46": 4.88}}, {"state": "the surface after the step", "is": "a minimum", "lengths_Å": {"Si46–F74": 1.62}, "bonded_neighbours_Å": {"Si46": "F74 1.62, Si37 2.35, Si45 2.35, Si43 2.35", "F74": "Si46 1.62"}, "loewdin_charges_e": {"Si46": 0.71, "F74": -0.48, "mean of all atoms": 0.04}, "gap_eV": {"r²SCAN+rVV10": 1.41, "HSE06-D3(BJ)": 1.84}, "band_edges_from_the_vacuum_eV": {"r²SCAN+rVV10": {"highest_filled": -5.24, "lowest_empty": -3.82}, "HSE06-D3(BJ)": {"highest_filled": -5.48, "lowest_empty": -3.65}}, "dipole_e_Å": -0.13}, {"state": "the leaving gas", "is": "a molecule of SiHF", "stiff_vibrations_per_cm": [1952], "bonded_neighbours_Å": {"Si72": "H73 1.54, F75 1.61"}, "loewdin_charges_e": {"Si72": 0.74, "mean of all atoms": 0.06}, "homo_lumo_gap_eV": {"r²SCAN+rVV10": 2.68, "HSE06-D3(BJ)": 3.53}}]}, "structures": {"about": "Positions in Å of the reacting groups and the atoms that hold them, with the vacuum along +z. The minima and saddles are r²SCAN+rVV10's. The slab is periodic in its plane, so two bonded atoms may be printed a cell apart.", "the path's start": "Si37 5.78 5.55 13.76; Si43 1.92 5.55 13.77; Si45 3.84 2.21 13.77; Si46 3.85 4.44 14.51; Si72 3.85 4.47 16.84; H73 5.06 3.94 17.51; F74 3.66 5.97 17.34; F75 2.61 3.65 17.39", "the saddle": "Si37 5.79 5.56 13.76; Si43 1.89 5.57 13.72; Si45 3.86 2.21 13.85; Si46 3.83 4.48 14.43; Si72 4.32 3.37 17.55; H73 4.43 4.56 18.50; F74 3.73 4.73 16.10; F75 2.76 3.00 17.83", "the surface after the step": "Si37 5.77 5.55 13.76; Si43 1.92 5.55 13.77; Si45 3.84 2.21 13.77; Si46 3.85 4.44 14.51; F74 3.84 4.44 16.13"}, "notes_on_the_results": {"doubts": ["At the saddle none of the step's own bonds is clearly forming or breaking: each is either well beyond a bond's length or little changed by the unstable mode, in which F75 moves most. So it's either a very loose saddle or that of another motion on the way, such as a group's turning. Values that rest on it are this path's, and a better path may lie lower."]}, "run_times": ["relaxations with the learned potential PET-MAD and D3(BJ) (75 atoms): 53 s on 8 vCPUs (AMD EPYC).", "r²SCAN+rVV10 relaxation, with the learned potential PET-MAD choosing the steps, 9 runs (72 to 75 atoms): 32 to 119 s each on 16 vCPUs (AMD EPYC, Intel Xeon).", "r²SCAN+rVV10 single point, with a search for lower electronic states, 14 runs (72 to 75 atoms): 47 to 281 s each on 16 vCPUs (AMD EPYC, Intel Xeon).", "search for the step's paths with the learned potential PET-MAD and D3(BJ) (75 atoms): 447 s on 16 vCPUs (AMD EPYC).", "starts for a second search with the learned potential PET-MAD and D3(BJ) (75 atoms): 234 s on 8 vCPUs (Intel Xeon).", "searches for saddles and their ends with a learned potential, and not DFT (75 atoms): 26 s on one shared H100.", "single points on a second search's paths with the learned potential PET-MAD and D3(BJ) (75 atoms): 28 s on 4 vCPUs (Intel Xeon).", "r²SCAN+rVV10 search for saddles and their ends in the DFT code, with the learned potential PET-MAD choosing the steps (75 atoms): 1,273 s on 16 vCPUs (AMD EPYC).", "search for the lowest product with the learned potential PET-MAD and D3(BJ) (75 atoms): 99 s on 16 vCPUs (AMD EPYC).", "first guesses at the step's saddles with the learned potential PET-MAD and D3(BJ) (75 atoms): 307 s on 16 vCPUs (AMD EPYC).", "relaxations with a learned potential, and not DFT (72 atoms): 5 s on one shared H100.", "checks of the proposed structures with the learned potential PET-MAD and D3(BJ) (75 atoms): 24 s on 8 vCPUs (AMD EPYC).", "r²SCAN+rVV10 relaxation of a molecule in the DFT code, with the learned potential PET-MAD choosing the steps (3 atoms): 43 s on 8 vCPUs (Intel Xeon).", "r²SCAN+rVV10 single point of a molecule in the DFT code, with a search for lower electronic states (3 atoms): 145 s on 8 vCPUs (Intel Xeon).", "rev-vdW-DF2 single point of a molecule in the DFT code, with a search for lower electronic states (3 atoms): 38 s on 8 vCPUs (AMD EPYC 9755).", "RPBE single point of a molecule in the DFT code, with a search for lower electronic states (3 atoms): 19 s on 8 vCPUs (AMD EPYC 9755).", "HSE06-D3(BJ) single point of a molecule in the DFT code, with a search for lower electronic states (3 atoms): 31 s on 8 vCPUs (AMD EPYC 9755).", "ωB97M-V single point of a molecule in the DFT code, with a search for lower electronic states (3 atoms): 85 s on 8 vCPUs (AMD EPYC 9755).", "rev-vdW-DF2 single point, with a search for lower electronic states (75 atoms): 50 s on 16 vCPUs (AMD EPYC).", "RPBE single point, with a search for lower electronic states (75 atoms): 29 s on 16 vCPUs (AMD EPYC).", "HSE06-D3(BJ) single point, with a search for lower electronic states (75 atoms): 13 s on one H200.", "ωB97M-V single point, with a search for lower electronic states (75 atoms): 37 s on one H200.", "rev-vdW-DF2 single points on 2 structures in the DFT code, with a search for lower electronic states (75 atoms): 180 s on 16 vCPUs (AMD EPYC 9755).", "RPBE single points on 2 structures in the DFT code, with a search for lower electronic states (75 atoms): 62 s on 16 vCPUs (AMD EPYC).", "HSE06-D3(BJ) single points on 2 structures in the DFT code, with a search for lower electronic states (75 atoms): 743 s on 16 vCPUs (Intel Xeon).", "ωB97M-V single points on 2 structures in the DFT code, with a search for lower electronic states (75 atoms): 4,793 s on 16 vCPUs (AMD EPYC 9755).", "r²SCAN+rVV10 force constants by finite differences in the DFT code, 3 runs (72 to 75 atoms): 201 to 553 s each on 16 vCPUs (AMD EPYC, Intel Xeon).", "r²SCAN+rVV10 force constants by finite differences in the DFT code (3 atoms): 111 s on 8 vCPUs (AMD EPYC 9755).", "single points of a molecule or a capped cluster in HSE06-D3(BJ), ωB97M-V, r²SCAN+rVV10, in a triple-zeta basis, in the DFT code, 4 runs (3 to 17 atoms): 10 to 35 s each on 8 vCPUs (Intel Xeon).", "CCSD(T) of a molecule or a capped cluster in a triple-zeta basis, with MP2 in a quadruple-zeta one, in the DFT code, 2 runs (17 atoms): 40 to 109 s each on 16 vCPUs (AMD EPYC).", "CCSD(T) of a molecule or a capped cluster in a triple-zeta basis, with MP2 in a quadruple-zeta one, in the DFT code, 2 runs (3 to 14 atoms): 6 to 48 s each on 8 vCPUs (Intel Xeon)."]}